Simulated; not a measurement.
{"formula": "Cu2HgGeSeS3", "space_group": "Cm", "property": "surface energy and band edges", "of": {"face": "(1 1 -1)", "terminations": ["half a plane of Hg, with S at 0.71 Å and Cu at 1.19 Å beneath it as cut", "half a plane of Hg, with S at 0.67 Å and Cu at 1.12 Å beneath it as cut"]}, "method": {"name": "r²SCAN on a slab, with HSE06 for the band edges that are marked so", "program": "dft", "known_error": "In our tests on ten faces, ionisation energies were on average 0.4 eV off in HSE06 and 0.8 in r²SCAN, and up to 1.1 and 1.7 too low (MgO), and seven faces' affinities 0.3 and 0.4 eV off on average, and up to 0.9 and 1.2; the surface energy is untested."}, "notes": ["The cut leaves half of one plane on each side, and a face that ends in a whole plane can have very different values.", "The cut breaks 6.0 Cu–S (2.28 to 2.30 Å), 4.5 Hg–S (2.57 to 2.60 Å) and 1.5 Hg–Se (2.64 Å) bonds per nm², for the two new faces together.", "The slab's two sides differ, so its energy and stress are their means, and any pair of numbers is in the order of the terminations.", "The slab is bare and stoichiometric. A learned potential (PET-OMat) chose its cut and starting positions, from which r²SCAN relaxed it, with its middle held. A reconstruction may have been missed.", "The values leave out spin–orbit coupling.", "The remaining notes are on the crystal's structure and ground state.", "r²SCAN puts Cu's and Ag's filled d levels too high, so such a compound's gap is typically 0.6 to 1.1 eV too narrow, and can close."], "caution": "Some of these results are doubtful; see the notes after them.", "structure": {"cell": {"a": 7.894, "b": 7.877, "c": 6.596, "beta": 126.21}, "sites": [["Cu", "4b", 0, 0.2351, 0], ["Hg", "2a", 0.4911, 0, 0.4839], ["Ge", "2a", 0.9815, 0, 0.4806], ["Se", "2a", 0.3548, 0, 0.7649], ["S", "2a", 0.8938, 0, 0.7505], ["S", "4b", 0.3546, 0.2751, 0.2156]], "relaxed_in": "r²SCAN", "starting_structure": "a calculated one from the Open Quantum Materials Database", "slab": {"atoms": 80, "thickness_A": 24.6, "surface_cell": {"a": 6.62, "b": 10.34, "gamma": 101.1}}}, "values": {"mean_surface_energy_J_per_m2": 0.44, "ionisation_energy_eV": [5.03, 4.84], "electron_affinity_eV": [4.81, 4.62], "ionisation_energy_hse06_eV": [5.55, 5.34], "electron_affinity_hse06_eV": [4.61, 4.39], "mean_tensile_surface_stress_averaged_over_directions_N_per_m": -0.4, "outer_atoms_move_out_from_slab_middle_A": [{"Hg": -0.95}, {"Hg": -0.96}]}, "ground_state": {"method": "r²SCAN", "program": "dft", "energy_above_hull_meV_per_atom": 24, "magnetic_order": "none"}, "notes_on_the_results": {"notes": ["Relaxing moves Hg atoms by up to 1.1 Å, so the values are of a face that has rearranged, and may no longer end as it was cut.", "Another cut of this face, which the learned potential puts about as low or lower, wasn't calculated to the end or failed a check."]}, "run_times": {"this_property": ["The learned potential PET-OMat, first guess at the structure, which DFT may not use (8 atoms): 7 s on 4 vCPUs (Intel Xeon).", "The learned potential PET-OMat, screening and relaxations of candidate slabs, 4 runs (at most 128 atoms): from 38 s (1 face) to 4.0 min (13 faces) on 16 vCPUs, summing to 7.6 min.", "r²SCAN single point, 26 runs: from 23 s (16 atoms, 105 k-points) to 8.6 min (80 atoms, 54 k-points, cell with vacuum) on 16 vCPUs (AMD EPYC), summing to 54 min.", "r²SCAN single point, 4 runs (8 atoms): from 31 s (225 k-points) to 43 s (210 k-points) on 4 vCPUs (AMD EPYC), summing to 2.6 min.", "r²SCAN relaxation in a fixed cell, 4 runs (12 k-points, cell with vacuum): from 92 s (48 atoms, 5 steps) to 4.6 min (80 atoms, 6 steps) on 16 vCPUs (AMD EPYC), summing to 12 min.", "r²SCAN single point with band energies, 2 runs (80 atoms, 15 k-points, bands at 17 k-points, cell with vacuum): 4.5 to 4.8 min each on 16 vCPUs (AMD EPYC).", "r²SCAN single point with band energies, 2 runs (8 atoms, bands at 1 k-point): 20 s (100 k-points) and 21 s (128 k-points) on 4 vCPUs (AMD EPYC).", "HSE06 single point with band energies, 2 runs (8 atoms, 100 k-points): 59 s (bands at 3 k-points) and 66 s (bands at 5 k-points) on 16 vCPUs (AMD EPYC).", "HSE06 single point, 3 runs: from 47 s (8 atoms, 100 k-points) to 84 min (48 atoms, 6 k-points, cell with vacuum) on 16 vCPUs (AMD EPYC), summing to 2.7 h.", "Together these used 66 vCPU-hours.", "These runs were for 7 cuts of its faces together."]}}